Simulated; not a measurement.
{"subject": "A step of wet etching: the Si–Ge bond of SiF₃–Ge(GeH₃)₃, attacked in water by H₂O₂, as an oxidant, with 3 further water molecules", "context": "The cluster is a free molecule that stands for one site of SiGe, with no lattice to hold it. The etchant is met in peroxide baths. Clusters and etchants are crossed systematically, so this needn't be a workable etch, and one step's rate isn't a film's etch rate.", "cluster_smiles": "F[Si:1](F)(F)[Ge:2]([GeH3])([GeH3])[GeH3]", "etchant_smiles": "[OH:3][OH:4]", "numbered_atoms": "1 is the centre, 2 leaves it, and 3 or an atom like it attacks, and parts from 4. Protons on N, O, S and halogens are free to move, so the names are of the starting forms.", "total_charge": 0, "method": {"search": "A learned potential (OrbMol-v2), with a correction for the solvent that we fitted to DFT, searched at random for the complexes, intermediates and saddles, with protons passing directly or by way of the other molecules. It kept only paths on which the named etchant breaks the named bond, though a water may bind the centre too, and which leave the cluster's other bonds whole. So an attack by another of the molecules, on another bond or on a capping group may be faster. Most of that search ran on a quicker network that we taught to copy the potential, which then refined the lowest. All structures are closed shells, so no path by way of radicals, or of the solid's own electrons and holes, was searched.", "structures_and_vibrations": "B3LYP-D4 in PySCF, in a C-PCM continuum of water with SMD's radii (but at least 2 Å for metals), then converged the lowest candidates, followed each saddle downhill to both its ends by relaxations in short steps, and gave the vibrations, by differences of its forces. Its basis is def2-SVP on H to F, and def2-TZVP on heavier atoms without the main groups' f functions, with diffuse functions on N, chalcogens and halogens. Every structure, vibration and energy here is from DFT or beyond. ", "energies": "Final energies are single points by PySCF, in the def2-TZVPD basis with density fitting, in SMD's continuum of water at 25 °C, with SMD18's radii for Br and I and at least 2 Å for each metal. Elements past Kr have def2's scalar-relativistic core potentials, and there is no other relativity, no spin–orbit coupling and no counterpoise correction. The second continuum is C-PCM, with 1.2 times the van der Waals radii (1.32 Å for H, and at least 2.4 Å for metals) and no surface tensions. The values in a vacuum are on the same structures. There most ions with two or more negative charges don't bind their last electrons, which only the basis holds in.", "charges_and_bond_orders": "Charges, Wiberg's bond orders (both in intrinsic atomic orbitals) and frontier levels are ωB97M-V's in SMD. Atoms are numbered by their lines in that point's own structure, and angles are in degrees.", "free_energies": "A free energy adds to each method's energy the zero-point and thermal terms of a rigid rotor and harmonic oscillator, with Grimme's free-rotor entropy for soft modes, at 1 mol/L. Each state is the lowest arrangement that was found for it, with no symmetry number or entropy of conformers, so values are for one bond. Changes of conformer and of hydrogen bonds, the moves of protons away from an intermediate's centre or within the reactants' and products' complexes, and a metal's uptake of water are all taken to be fast.", "barriers_and_rates": "The barrier is the largest rise in free energy along the path, from the separate reactants, their complex, or any intermediate that is reached before that rise's top. B3LYP-D4, with estimated thermal terms, judges which minima off the path are so reached. But where such a minimum seemed deep enough to raise the barrier, and its way in lay within about 30 kJ/mol of that top, ωB97M-V at 25 °C settles it for all methods. Every method's barrier is along the path that is lowest by ωB97M-V, which needn't be its own lowest. Rates are Eyring's, with no tunnelling or recrossing. The continuum is that of pure water at 25 °C at every temperature, which is a rough stand-in for a hot or concentrated bath, and its own entropy is counted in the energy. Bringing molecules together costs a gas's entropy here, so a barrier from the separate reactants probably grows too fast with temperature, by roughly 15 kJ/mol in 100 K, and these rates give no reliable activation energy."}, "known_errors": "These calculations missed their check against measurements, in every method. On 31 measured rates of molecules in water, ωB97M-V's barriers are 13 kJ/mol (17%) off on average, which is over a hundredfold in rate. It orders 49 of 53 clearly different pairs of molecules' rates rightly, but its differences are about as far off as the measured ones are large. Against 19 etch rates of Si, Ge and their compounds, each taken as one site's barrier, it's 27 kJ/mol (30%) off, and orders only 16 of 21 clear pairs rightly, so it doesn't predict selectivities. Its 22 activation energies are 30 kJ/mol (51%) too low on average. No molecule tested an oxidation, fluoride's attack on Si, or any bond of Si or Ge but Si–O, and nothing tested HfO₂, ZrO₂, a low-k film or any III–V compound but AlN. For bonds of Ge, ωB97M-V rightly makes SiGe slower than Si in TMAH, but with a barrier 40 kJ/mol (46%) too high. That of Ge in H₂O₂ is 57 (83%) too high, which wrongly makes it slower than Si there, though it really etches far faster. In our oxidations by peroxides, ωB97M-V is on average 14 kJ/mol (about 12% of the barrier) above CCSD(T) at 100 highest saddles whose O–O is over 1.7 Å, by up to 49, but on average level with it at 292 shorter ones. So a barrier with a long O–O is probably too high, and its choice between two mechanisms with unlike O–O lengths is unreliable. The products' complex is the lowest oxidised form that was found, which may lie further steps beyond the last saddle. In our own tests, three new searches in place of the one, with an earlier and less thorough way of following them up, moved 102 barriers by 4 kJ/mol (6%) on average, 13 of them by over 10, and by at most 26. Converging and vibrating the structures again in a triple-zeta basis on every atom moved 21 smaller cases' barriers by 1.2 kJ/mol (1.4%) on average, and by at most 4. The forces leave out the grid's response. Adding it, on a finer grid, moved 34 structures' free energies by 0.3 kJ/mol on average (0.4% of a typical barrier), and by at most 3.", "separate_reactants": {"about": "The zero of every level is the cluster alone at 1 mol/L, and the etchant together with its waters at 1 mol/L, each in the continuum.", "cluster": {"centre": "Si2", "centre's_charge": 1.72, "centre's_neighbours": [{"atoms": "Si2–Ge5", "group": "Ge(Ge)(Ge)(Ge), which leaves", "length_ang": 2.363, "bond_order": 0.94, "charge": -0.24}, {"atoms": "Si2–F1", "group": "F", "length_ang": 1.61, "bond_order": 0.64, "charge": -0.58, "hydrogen_bonds_accepted": 0, "angle_from_the_leaving_atom": 115}, {"atoms": "Si2–F3", "group": "F", "length_ang": 1.61, "bond_order": 0.64, "charge": -0.58, "hydrogen_bonds_accepted": 0, "angle_from_the_leaving_atom": 114}, {"atoms": "Si2–F4", "group": "F", "length_ang": 1.61, "bond_order": 0.64, "charge": -0.58, "hydrogen_bonds_accepted": 0, "angle_from_the_leaving_atom": 115}], "highest_filled_eV": -9.524, "lowest_empty_eV": 0.9, "imaginary_modes_counted_as_real_per_cm": ["24i"]}, "etchant_with_its_waters": {"molecules": "H₂O₂ + 3 H₂O", "highest_filled_eV": -10.452}}, "mechanism": "oxidation in several steps", "lowest_path_found": [{"point": "the reactants' complex", "molecules": "Ge₄SiH₉F₃ + H₂O₂ + 3 H₂O", "free_energy_at_25_C_kJ_per_mol": {"ωB97M-V": 28.8, "PBE0-D3(BJ)": 34.7, "r²SCAN-D4": 28.4, "LC-ωPBE-D3(BJ)": 34.1, "ωB97M-V in C-PCM": 28.3}, "energy_without_thermal_terms_by_ωB97M-V_kJ_per_mol": -26.5, "centre": "Si2", "centre's_charge": 1.69, "centre's_neighbours": [{"atoms": "Si2–Ge5", "group": "Ge(Ge)(Ge)(Ge), which leaves", "length_ang": 2.369, "bond_order": 0.93, "charge": -0.22}, {"atoms": "Si2–F1", "group": "F", "length_ang": 1.614, "bond_order": 0.63, "charge": -0.57, "hydrogen_bonds_accepted": 1, "angle_from_the_leaving_atom": 118}, {"atoms": "Si2–F3", "group": "F", "length_ang": 1.621, "bond_order": 0.62, "charge": -0.59, "hydrogen_bonds_accepted": 0, "angle_from_the_leaving_atom": 109}, {"atoms": "Si2–F4", "group": "F", "length_ang": 1.609, "bond_order": 0.64, "charge": -0.57, "hydrogen_bonds_accepted": 0, "angle_from_the_leaving_atom": 119}], "imaginary_modes_counted_as_real_per_cm": ["12i"]}, {"point": "saddle 1", "what": "Between the two ends of its descents, Si2–O10 forms and H30 moves from O10 to O12.", "unstable_mode_per_cm": "442i", "that_mode_mostly_changes": ["O12–H30", "O10–H30"], "free_energy_at_25_C_kJ_per_mol": {"ωB97M-V": 37.5, "PBE0-D3(BJ)": 35.8, "r²SCAN-D4": 22.7, "LC-ωPBE-D3(BJ)": 37.7, "ωB97M-V in C-PCM": 38.2}, "energy_without_thermal_terms_by_ωB97M-V_kJ_per_mol": -20.4, "centre": "Si2", "centre's_charge": 1.69, "centre's_neighbours": [{"atoms": "Si2–Ge5", "group": "Ge(Ge)(Ge)(Ge), which leaves", "length_ang": 2.402, "bond_order": 0.86, "charge": -0.23}, {"atoms": "Si2–F1", "group": "F", "length_ang": 1.639, "bond_order": 0.6, "charge": -0.59, "hydrogen_bonds_accepted": 0, "angle_from_the_leaving_atom": 125}, {"atoms": "Si2–F3", "group": "F", "length_ang": 1.684, "bond_order": 0.53, "charge": -0.63, "hydrogen_bonds_accepted": 0, "angle_from_the_leaving_atom": 93}, {"atoms": "Si2–F4", "group": "F", "length_ang": 1.632, "bond_order": 0.61, "charge": -0.59, "hydrogen_bonds_accepted": 0, "angle_from_the_leaving_atom": 124}, {"atoms": "Si2–O10", "group": "OH(O)", "length_ang": 1.901, "bond_order": 0.42, "charge": -0.43, "hydrogen_bonds_accepted": 0, "angle_from_the_leaving_atom": 87}], "other_changing_bonds": [{"atoms": "O10–H30", "length_ang": 1.184, "bond_order": 0.44}, {"atoms": "O12–H30", "length_ang": 1.23, "bond_order": 0.4}], "other_imaginary_modes_counted_as_real_per_cm": ["70i"]}, {"point": "intermediate 1", "what": "an adduct", "molecules": "Ge₄SiH₁₀O₂F₃⁻ + H₃O⁺ + 2 H₂O", "free_energy_at_25_C_kJ_per_mol": {"ωB97M-V": 34.0, "PBE0-D3(BJ)": 32.4, "r²SCAN-D4": 19.9, "LC-ωPBE-D3(BJ)": 34.7, "ωB97M-V in C-PCM": 49.2}, "energy_without_thermal_terms_by_ωB97M-V_kJ_per_mol": -32.4, "centre": "Si2", "centre's_charge": 1.7, "centre's_neighbours": [{"atoms": "Si2–Ge5", "group": "Ge(Ge)(Ge)(Ge), which leaves", "length_ang": 2.409, "bond_order": 0.83, "charge": -0.23}, {"atoms": "Si2–F1", "group": "F", "length_ang": 1.638, "bond_order": 0.6, "charge": -0.6, "hydrogen_bonds_accepted": 0, "angle_from_the_leaving_atom": 125}, {"atoms": "Si2–F3", "group": "F", "length_ang": 1.696, "bond_order": 0.51, "charge": -0.64, "hydrogen_bonds_accepted": 0, "angle_from_the_leaving_atom": 90}, {"atoms": "Si2–F4", "group": "F", "length_ang": 1.657, "bond_order": 0.57, "charge": -0.58, "hydrogen_bonds_accepted": 1, "angle_from_the_leaving_atom": 126}, {"atoms": "Si2–O9", "group": "O(O)", "length_ang": 1.799, "bond_order": 0.52, "charge": -0.52, "hydrogen_bonds_accepted": 1, "angle_from_the_leaving_atom": 86}]}, {"point": "saddle 2", "what": "Between the two ends of its descents, Ge5–O10 forms, Si2–Ge5 breaks, O9–O10 breaks and H28 moves from O12 to O9.", "unstable_mode_per_cm": "461i", "that_mode_mostly_changes": ["O9–O10", "Ge5–O10"], "free_energy_at_25_C_kJ_per_mol": {"ωB97M-V": 67.8, "PBE0-D3(BJ)": 48.8, "r²SCAN-D4": 12.2, "LC-ωPBE-D3(BJ)": 87.1, "ωB97M-V in C-PCM": 73.3}, "energy_without_thermal_terms_by_ωB97M-V_kJ_per_mol": 8.2, "centre": "Si2", "centre's_charge": 1.78, "centre's_neighbours": [{"atoms": "Si2–Ge5", "group": "Ge(Ge)(Ge)(Ge), which leaves", "length_ang": 2.501, "bond_order": 0.64, "charge": -0.16}, {"atoms": "Si2–F1", "group": "F", "length_ang": 1.63, "bond_order": 0.6, "charge": -0.6, "hydrogen_bonds_accepted": 0, "angle_from_the_leaving_atom": 122}, {"atoms": "Si2–F3", "group": "F", "length_ang": 1.65, "bond_order": 0.57, "charge": -0.58, "hydrogen_bonds_accepted": 1, "angle_from_the_leaving_atom": 133}, {"atoms": "Si2–F4", "group": "F", "length_ang": 1.669, "bond_order": 0.53, "charge": -0.62, "hydrogen_bonds_accepted": 0, "angle_from_the_leaving_atom": 89}, {"atoms": "Si2–O10", "group": "O(O)", "length_ang": 1.692, "bond_order": 0.66, "charge": -0.58, "hydrogen_bonds_accepted": 0, "angle_from_the_leaving_atom": 72}], "other_changing_bonds": [{"atoms": "Ge5–O10", "length_ang": 2.561, "bond_order": 0.18}, {"atoms": "O9–O10", "length_ang": 1.668, "bond_order": 0.74}, {"atoms": "O9–H28", "length_ang": 1.483, "bond_order": 0.21}, {"atoms": "O12–H28", "length_ang": 1.044, "bond_order": 0.62}]}, {"point": "the products' complex", "molecules": "Ge₄SiH₁₀O₂F₃⁻ + H₃O⁺ + 2 H₂O", "free_energy_at_25_C_kJ_per_mol": {"ωB97M-V": -427.4, "PBE0-D3(BJ)": -411.5, "r²SCAN-D4": -433.3, "LC-ωPBE-D3(BJ)": -426.3, "ωB97M-V in C-PCM": -417.9}, "energy_without_thermal_terms_by_ωB97M-V_kJ_per_mol": -497.3, "centre": "Si2", "centre's_charge": 1.99, "centre's_neighbours": [{"atoms": "Si2–Ge5", "group": "Ge(Ge)(Ge)(Ge)(O), which leaves", "length_ang": 3.191, "bond_order": 0, "charge": 0.43}, {"atoms": "Si2–F1", "group": "F", "length_ang": 1.642, "bond_order": 0.6, "charge": -0.6, "hydrogen_bonds_accepted": 0}, {"atoms": "Si2–F3", "group": "F", "length_ang": 1.697, "bond_order": 0.5, "charge": -0.65, "hydrogen_bonds_accepted": 0}, {"atoms": "Si2–F4", "group": "F", "length_ang": 1.71, "bond_order": 0.49, "charge": -0.64, "hydrogen_bonds_accepted": 0}, {"atoms": "Si2–O9", "group": "O(Ge)", "length_ang": 1.672, "bond_order": 0.67, "charge": -0.91, "hydrogen_bonds_accepted": 1}, {"atoms": "Si2–O10", "group": "OH", "length_ang": 1.678, "bond_order": 0.68, "charge": -0.88, "hydrogen_bonds_accepted": 1}]}], "barrier": {"at_25_C_kJ_per_mol": {"ωB97M-V": 67.8, "PBE0-D3(BJ)": 48.8, "r²SCAN-D4": 28.4, "LC-ωPBE-D3(BJ)": 87.1, "ωB97M-V in C-PCM": 73.3}, "range_over_the_methods_kJ_per_mol": 58.7, "that_range_as_percent_of_ωB97M-V's_barrier": 87, "by_ωB97M-V_it_runs": "from the separate reactants to saddle 2", "its_parts_by_ωB97M-V_kJ_per_mol": {"energy_in_a_vacuum": -13.8, "the_continuum": 22.0, "zero_point_energy": 1.5, "thermal_enthalpy": -2.7, "minus_T_times_entropy": 60.8}, "the_same_rise_by_the_structures'_B3LYP-D4_kJ_per_mol": 48.8}, "rates": [{"celsius": 25, "barrier_by_ωB97M-V_kJ_per_mol": 67.8, "log10_of_the_rate_per_second_with_1_mol_per_L_of_etchant": {"ωB97M-V": 0.9, "PBE0-D3(BJ)": 4.2, "r²SCAN-D4": 7.8, "LC-ωPBE-D3(BJ)": -2.5, "ωB97M-V in C-PCM": -0.1}, "log10_of_the_dilute_rate_constant_from_the_separate_reactants_by_ωB97M-V_L_per_mol_s": 0.9}, {"celsius": 80, "barrier_by_ωB97M-V_kJ_per_mol": 79.2, "log10_of_the_rate_per_second_with_1_mol_per_L_of_etchant": {"ωB97M-V": 1.2, "PBE0-D3(BJ)": 4.0, "r²SCAN-D4": 7.3, "LC-ωPBE-D3(BJ)": -1.7, "ωB97M-V in C-PCM": 0.3}}], "other_minima": [{"point": "intermediate 2", "what": "an adduct", "molecules": "Ge₄SiH₁₁OF₃ + H₂O₂ + 2 H₂O", "free_energy_at_25_C_kJ_per_mol": {"ωB97M-V": 28.6, "PBE0-D3(BJ)": 28.4, "r²SCAN-D4": 21.8, "LC-ωPBE-D3(BJ)": 25.5, "ωB97M-V in C-PCM": 39.0}, "energy_without_thermal_terms_by_ωB97M-V_kJ_per_mol": -36.0, "centre": "Si2", "centre's_charge": 1.71, "centre's_neighbours": [{"atoms": "Si2–Ge5", "group": "Ge(Ge)(Ge)(Ge), which leaves", "length_ang": 2.385, "bond_order": 0.87, "charge": -0.23}, {"atoms": "Si2–F1", "group": "F", "length_ang": 1.727, "bond_order": 0.47, "charge": -0.61, "hydrogen_bonds_accepted": 1, "angle_from_the_leaving_atom": 94}, {"atoms": "Si2–F3", "group": "F", "length_ang": 1.697, "bond_order": 0.51, "charge": -0.64, "hydrogen_bonds_accepted": 0, "angle_from_the_leaving_atom": 92}, {"atoms": "Si2–F4", "group": "F", "length_ang": 1.64, "bond_order": 0.61, "charge": -0.59, "hydrogen_bonds_accepted": 0, "angle_from_the_leaving_atom": 126}, {"atoms": "Si2–O11", "group": "OH₂", "length_ang": 1.741, "bond_order": 0.56, "charge": -0.73, "hydrogen_bonds_accepted": 0, "angle_from_the_leaving_atom": 118}]}], "net_reaction": {"about": "That bond's reaction with the neutral reagent, between separate molecules in the continuum with no explicit water, each at 1 mol/L but for water, which is pure. The path's own products may differ from these, as by taking up water. Against eight measured equilibria, ωB97M-V's net reactions are 28 kJ/mol (109%) too favourable for the four in which HF replaces a borate's OH, and 6 (47%) off on average for the rest.", "smiles": "F[Si](F)(F)[Ge]([GeH3])([GeH3])[GeH3] + OO >> F[Si](F)(F)[O][Ge]([GeH3])([GeH3])[GeH3] + O", "free_energy_at_25_C_kJ_per_mol": {"ωB97M-V": -448.4, "PBE0-D3(BJ)": -429.7, "r²SCAN-D4": -443.6, "LC-ωPBE-D3(BJ)": -440.9, "ωB97M-V in C-PCM": -447.9}, "energy_without_thermal_terms_by_ωB97M-V_kJ_per_mol": -461.0}, "other_saddles_or_held_points": {"about": "These are the structures' own B3LYP-D4 energies, with no thermal terms, above the reactants' complex. None is on the paths above.", "list": [{"between": ["intermediate 2", "an adduct"], "is_a_saddle": true, "energy_kJ_per_mol": -0.6, "changing_bonds_ang": ["O–H 1.24", "O–H 1.18"]}, {"between": ["intermediate 1", "an adduct"], "is_a_saddle": true, "energy_kJ_per_mol": 6.5, "changing_bonds_ang": ["O–H 1.19", "O–H 1.23"]}, {"between": ["the reactants' complex", "intermediate 2"], "is_a_saddle": true, "energy_kJ_per_mol": 7.8, "changing_bonds_ang": ["Si–O 2.26"]}]}, "starts_in_the_search": 9361, "series": ["SiF₃ bound to a larger piece of Si or SiGe, in which what changes is the group that leaves", "SiF₃–Ge(GeH₃)₃ with each etchant"], "structures_ang": {"the separate cluster": ["F 1.381 2.529 -1.550", "Si 0.359 2.199 -0.351", "F -0.966 3.034 -0.725", "F 0.973 2.987 0.911", "Ge -0.016 -0.105 0.017", "Ge 2.185 -1.148 0.171", "Ge -1.272 -0.265 2.104", "Ge -1.291 -0.909 -1.905", "H 1.997 -2.652 0.444", "H 2.993 -0.519 1.321", "H 2.951 -0.962 -1.153", "H -1.559 -1.750 2.393", "H -0.448 0.329 3.263", "H -2.604 0.498 1.982", "H -0.506 -0.660 -3.206", "H -1.530 -2.421 -1.736", "H -2.648 -0.184 -1.979"], "the reactants' complex": ["F 1.676 0.853 -0.704", "Si 1.630 -0.722 -0.354", "F 2.763 -1.293 -1.362", "F 2.358 -0.884 1.071", "Ge -0.393 -1.893 -0.739", "Ge -1.280 -2.702 1.383", "Ge 0.230 -3.763 -2.185", "Ge -1.922 -0.427 -1.956", "O -1.180 1.137 1.509", "O 0.037 0.384 1.662", "O -0.477 2.706 -0.620", "O 1.670 2.191 2.737", "O 1.083 4.264 1.061", "H -2.292 -1.705 1.974", "H -1.994 -4.046 1.131", "H -0.135 -2.932 2.388", "H 0.785 -3.250 -3.529", "H -1.021 -4.623 -2.460", "H 1.301 -4.646 -1.513", "H -2.800 0.391 -0.995", "H -1.131 0.530 -2.869", "H -2.831 -1.310 -2.835", "H -1.004 1.684 0.701", "H 0.123 2.147 -1.140", "H 1.848 4.604 0.573", "H -1.151 3.018 -1.244", "H 1.428 2.461 3.636", "H 1.500 2.987 2.171", "H 0.532 3.805 0.386", "H 0.645 1.035 2.123"], "saddle 1": ["F -0.863 0.651 -2.177", "Si -0.619 -0.841 -1.545", "F 0.251 -1.330 -2.901", "F -1.868 -1.827 -1.902", "Ge 1.163 -1.410 -0.037", "Ge 2.394 0.625 0.548", "Ge 2.686 -2.904 -1.219", "Ge 0.370 -2.545 1.970", "O -2.942 0.204 -0.208", "O -1.596 -0.291 -0.010", "O -2.529 2.729 -1.166", "O -0.779 1.081 1.800", "O -0.698 3.461 0.752", "H 2.455 0.826 2.076", "H 3.842 0.535 0.018", "H 1.739 1.873 -0.080", "H 3.785 -3.420 -0.263", "H 3.379 -2.172 -2.388", "H 1.940 -4.128 -1.792", "H 1.569 -3.124 2.754", "H -0.406 -1.601 2.910", "H -0.560 -3.718 1.592", "H -2.802 1.126 -0.556", "H -2.118 2.574 -2.032", "H 0.173 3.557 0.335", "H -3.305 3.284 -1.340", "H -1.427 1.068 2.523", "H -0.737 2.033 1.452", "H -1.328 3.316 0.006", "H -1.169 0.364 0.880"], "intermediate 1": ["F -2.600 -0.023 2.544", "Si -1.507 0.608 1.500", "F -2.651 1.699 0.886", "F -0.705 1.858 2.234", "Ge -1.102 -0.224 -0.724", "Ge 0.230 1.390 -1.981", "Ge -0.164 -2.471 -0.862", "Ge -3.269 -0.312 -1.854", "O -0.244 -0.557 2.029", "O 0.008 -0.573 3.474", "O 1.921 2.486 1.382", "O 3.226 -0.922 -0.825", "O 2.203 -0.064 1.382", "H -0.413 2.792 -1.886", "H 1.680 1.506 -1.466", "H 0.289 0.995 -3.474", "H 0.284 -2.790 -2.306", "H -1.246 -3.504 -0.472", "H 1.045 -2.692 0.069", "H -3.167 -1.073 -3.195", "H -4.319 -1.039 -0.983", "H -3.807 1.104 -2.156", "H 1.235 -0.350 1.537", "H 1.886 2.810 0.466", "H 2.550 -0.419 0.489", "H 0.996 2.517 1.693", "H 2.860 -0.429 -1.578", "H 2.974 -1.846 -0.988", "H 2.173 0.961 1.343", "H -0.365 -1.437 3.722"], "saddle 2": ["F 3.439 -0.093 0.422", "Si 1.865 -0.258 0.810", "F 1.666 0.633 2.184", "F 2.067 -1.663 1.689", "Ge 0.268 -1.489 -0.670", "Ge -0.213 -0.601 -2.885", "Ge 1.322 -3.683 -0.974", "Ge -1.790 -1.797 0.610", "O 1.651 2.455 -0.053", "O 1.173 0.868 -0.246", "O -2.378 1.984 -0.647", "O -0.606 3.200 0.797", "O -0.653 1.934 3.044", "H -1.064 -1.586 -3.717", "H 1.104 -0.342 -3.651", "H -0.978 0.741 -2.832", "H 0.607 -4.484 -2.086", "H 2.804 -3.526 -1.380", "H 1.267 -4.510 0.328", "H -2.405 -0.442 1.029", "H -1.511 -2.597 1.901", "H -2.849 -2.561 -0.213", "H 1.782 2.665 -0.995", "H -1.944 1.628 -1.442", "H -2.641 1.193 -0.146", "H -0.514 2.480 3.834", "H -0.659 2.757 1.717", "H 0.331 2.947 0.411", "H 0.164 1.407 2.946", "H -1.305 2.738 0.214"], "the products' complex": ["F 2.814 1.068 2.187", "Si 1.857 0.936 0.860", "F 1.157 2.432 1.251", "F 2.632 -0.545 0.496", "Ge -0.141 -1.507 0.387", "Ge 1.211 -3.138 1.605", "Ge -2.519 -1.644 0.948", "Ge 0.187 -1.451 -2.036", "O 0.370 0.186 1.012", "O 2.338 1.580 -0.613", "O -2.025 1.939 -1.210", "O -1.582 1.712 1.233", "O 0.361 2.679 -2.171", "H 0.347 -4.366 1.963", "H 2.412 -3.612 0.766", "H 1.721 -2.495 2.910", "H -2.763 -1.320 2.435", "H -3.355 -0.681 0.082", "H -2.988 -3.087 0.670", "H -0.095 -2.854 -2.612", "H 1.627 -1.041 -2.402", "H -0.795 -0.450 -2.677", "H -0.735 1.072 1.207", "H -1.142 2.211 -1.594", "H 0.468 3.642 -2.150", "H -2.186 1.042 -1.548", "H -1.821 1.844 0.206", "H -1.267 2.569 1.571", "H 1.090 2.325 -1.606", "H 2.825 0.956 -1.171"], "intermediate 2": ["F 0.501 0.957 -1.930", "Si -0.886 1.189 -0.928", "F -2.189 1.617 0.073", "F -1.653 1.851 -2.217", "Ge -0.989 -1.093 -0.243", "Ge -3.292 -1.795 0.146", "Ge 0.145 -1.133 1.924", "Ge 0.111 -2.729 -1.682", "O 2.801 -0.423 -2.094", "O 3.144 -0.441 -0.700", "O 0.097 2.285 0.004", "O 2.596 2.134 0.110", "O -0.529 2.966 2.388", "H -3.341 -3.276 0.581", "H -4.147 -1.653 -1.134", "H -3.958 -0.951 1.255", "H -0.488 -0.113 2.899", "H 0.055 -2.529 2.579", "H 1.640 -0.776 1.776", "H 1.552 -3.011 -1.202", "H 0.172 -2.268 -3.153", "H -0.662 -4.067 -1.635", "H 1.958 0.091 -2.099", "H 2.578 -1.147 -0.329", "H 1.145 2.238 -0.012", "H 3.045 2.694 -0.543", "H -0.667 2.145 2.890", "H 2.842 1.206 -0.124", "H -0.215 2.580 0.937", "H -1.367 3.451 2.464"]}, "run_times": ["search by a learned potential (OrbMol-v2) plus a model of solvation (30 atoms): 852 s on 32 vCPUs (AMD EPYC).", "convergence of saddles, with the descents to their ends, by B3LYP-D4 in C-PCM water, in PySCF, 5 runs (30 atoms): 767 to 3,190 s each on 16 vCPUs (AMD EPYC, Intel Xeon).", "relaxation of the lowest candidates by B3LYP-D4 in C-PCM water, in PySCF, 6 runs (30 atoms): 239 to 1,204 s each on 16 vCPUs (AMD EPYC, Intel Xeon).", "vibrations by B3LYP-D4 in C-PCM water, in PySCF, 6 runs (30 atoms): 1,147 to 2,728 s each on 32 vCPUs (AMD EPYC, Intel Xeon).", "def2-TZVPD single points in PySCF, in four functionals in SMD water, and in ωB97M-V also in C-PCM and a vacuum, 7 runs (30 atoms): 736 to 2,121 s each on 8 vCPUs (AMD EPYC, Intel Xeon).", "search by a learned potential (OrbMol-v2) plus a model of solvation, 3 runs (13 to 18 atoms): 29 to 158 s each on 16 vCPUs (AMD EPYC).", "relaxation of the lowest candidates by B3LYP-D4 in C-PCM water, in PySCF, 2 runs (17 to 18 atoms): 483 to 614 s each on 8 vCPUs (AMD EPYC).", "vibrations by B3LYP-D4 in C-PCM water, in PySCF, 2 runs (17 to 18 atoms): 472 to 594 s each on 16 vCPUs (AMD EPYC).", "relaxation of the lowest candidates by B3LYP-D4 in C-PCM water, in PySCF, 3 runs (3 to 13 atoms): 17 to 130 s each on 4 vCPUs (AMD EPYC).", "vibrations by B3LYP-D4 in C-PCM water, in PySCF, 3 runs (3 to 13 atoms): 7 to 184 s each on 4 vCPUs (AMD EPYC, Intel Xeon).", "search by a learned potential (OrbMol-v2) plus a model of solvation, 2 runs (3 to 4 atoms): 10 to 60 s each on 4 vCPUs (AMD EPYC).", "def2-TZVPD single points in PySCF, in four functionals in SMD water, and in ωB97M-V also in C-PCM and a vacuum, 5 runs (3 to 18 atoms): 18 to 641 s each on 4 vCPUs (AMD EPYC, Intel Xeon)."]}